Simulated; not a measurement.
{"formula": "HfZr3CN3", "space_group": "Pm-3m", "property": "relaxed structure and formation energy", "method": {"name": "r²SCAN", "program": "dft", "known_error": "On compounds other than oxides and halides in our tests, it missed measured formation enthalpies by 0.06 eV per atom and volumes by 1.6% on average. Its competing phases and elements may have used any of our builds. Put on one zero, their energies agreed within 0.13 meV per atom in nine of ten, but about one magnetic run in fifty ended in another state."}, "notes": ["A learned potential took the relaxation's first steps, and DFT finished it. No distortion of lower symmetry was looked for, except any that an order of spins or orbitals brings, so the crystal may be unstable against one.", "The values with spin–orbit coupling rest on a further run, with no atom moved. All the others leave it out.", "The hull is built from a list of measured and predicted phases of these elements, in the same method. Most of those were relaxed by a learned potential and then loosely by DFT, which in a few left the potential's cell as it was.", "In our tests the cohesive energies of 22 transition metals missed by 0.4 eV per atom on average, and a compound carries its elements' errors in proportion.", "The states at the Fermi level are averaged over about 0.1 eV.", "Our list of phases has no other structure of this formula, so none was compared."], "values": {"formation_energy_eV_per_atom": -1.723, "energy_above_hull_meV_per_atom": 30, "cohesive_energy_eV_per_atom": 7.4, "band_gap_eV": 0.0, "states_at_fermi_level_per_eV_per_atom": 0.29, "unenhanced_sommerfeld_coefficient_mJ_per_K2_per_mol_of_atoms": 0.67, "density_g_per_cm3": 8.62, "volume_Å3_per_atom": 12.18, "magnetic_order": "none", "formation_energy_with_spin_orbit_eV_per_atom": -1.721, "band_gap_with_spin_orbit_eV": 0.0, "states_at_fermi_level_with_spin_orbit_per_eV_per_atom": 0.28, "dimensions_of_bonding": 3, "is_polar": false, "nearest_neighbours_Å": {"Hf–N": 2.3, "Zr–C": 2.3}, "neighbours": {"Hf": "6 N at 2.30 Å and 12 Zr at 3.25 Å [HfN₆ octahedron]", "Zr": "2 C at 2.30 Å, 4 N at 2.30 Å, 4 Hf at 3.25 Å and 8 Zr at 3.25 Å [ZrC₂N₄ octahedron]", "C": "6 Zr at 2.30 Å", "N": "2 Hf at 2.30 Å and 4 Zr at 2.30 Å"}, "lowest_mixture_of_other_formulas": [{"formula": "Zr3CN2", "space_group": "Immm", "share_of_atoms": 0.6, "formation_energy_eV_per_atom": -1.675, "structure_is_from": "Alexandria"}, {"formula": "HfZrN2", "space_group": "P6_3/mmc", "share_of_atoms": 0.3, "formation_energy_eV_per_atom": -1.97, "structure_is_from": "Alexandria"}, {"formula": "Hf2CN", "space_group": "I4_1/amd", "share_of_atoms": 0.1, "formation_energy_eV_per_atom": -1.568, "structure_is_from": "our own calculations"}], "energy_above_that_mixture_meV_per_atom": 30}, "structure": {"cell": {"a": 4.602}, "sites": [["Hf", "1a", 0, 0, 0], ["Zr", "3c", 0, 0.5, 0.5], ["C", "1b", 0.5, 0.5, 0.5], ["N", "3d", 0.5, 0, 0]], "relaxed_in": "r²SCAN", "before_relaxation": {"source": "a calculated one, made by putting other elements into a structure from the Materials Project or the Crystallography Open Database and relaxing it with the learned potential PET-OMat", "space_group": "Pm-3m", "cell": {"a": 4.608}, "sites": [["Hf", "1a", 0, 0, 0], ["Zr", "3c", 0, 0.5, 0.5], ["C", "1b", 0.5, 0.5, 0.5], ["N", "3d", 0.5, 0, 0]]}}, "notes_on_the_results": {"notes": ["Through its 6 N, Hf shares edges with 12 Zr, and corners with 6 Hf (Hf–N–Hf 180°). Through its 2 C and 4 N, Zr shares edges with 4 Hf and 8 Zr, and corners with 6 Zr (Zr–C/N–Zr 180°).", "The formation energy is relative to hcp Hf, ω-Zr (lower in r²SCAN than its usual form), graphite and N₂ molecules.", "No lower state came from starting with parallel spins."]}, "run_times": {"relaxation_and_ground_state": ["r²SCAN single point, 5 runs (8 atoms): from 5 s (500 k-points, light settings) to 9 s (500 k-points, spin-polarised, light settings) on 4 vCPUs (AMD EPYC), summing to 38 s.", "r²SCAN relaxation (8 atoms, 500 k-points, 4 steps): 10 s on 4 vCPUs (AMD EPYC).", "r²SCAN single point with band energies (8 atoms, 500 k-points, bands at 91 k-points): 12 s on 4 vCPUs (AMD EPYC).", "r²SCAN single point with density of states (8 atoms, 256 k-points, 2,048-point k-mesh for the density of states): 11 s on 4 vCPUs (AMD EPYC).", "r²SCAN+SOC single point with density of states (8 atoms, 256 k-points, 2,048-point k-mesh for the density of states): 12 s on 16 vCPUs (AMD EPYC).", "Together these used 7.9 vCPU-minutes."]}}